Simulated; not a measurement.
{"formula": "Cu4Au3Zn4", "space_group": "Immm", "property": "orbital make-up of the electronic states", "method": {"name": "r²SCAN, with Löwdin's projections of the states", "program": "our DFT code", "known_error": "In our tests on 61 crystals, our DFT code and VASP agreed within 0.05 eV on a centre and 1 point on a share nine times in ten, but another choice of orbitals often changes a share by 10 to 60% of itself, and typically moves a centre by 0.1 eV, or by 0.3 for an early metal's d and 0.7 for a metal's p."}, "notes": ["Our DFT code projects the states on free atoms' orbitals, made orthogonal by Löwdin's method, and our own script averages over energy, so counts and shares are approximate.", "A shell's centre is the mean energy of the middle 80% of its filled states, over all its element's atoms, and its marks are the means around their 10% and 90% points. Its count includes its share of the bonds, so a formally empty shell has one too.", "In our tests against measurement (in arXiv:1505.05245 and arXiv:2007.11150), r²SCAN put the d states of Zn and Cd 1.6 to 3.2 eV too high.", "Energies are from the Fermi level, and states are counted down to −12 eV, or −17 for Zn 3d. A shell may have gaps between its marks, so its centre is a mean and needn't be a level. Weight in a distant band can pull a mark far out, and the centre too.", "Densities of states are of both spins, and are converged to about 5%, except beside narrow peaks and in dips. Those at the Fermi level are averaged over about 0.1 eV, so beside a steep edge they take in its tail.", "These states are calculated without spin–orbit coupling, which would split Au 5d."], "caution": "Some of these results are doubtful; see the notes after them.", "values": {"filled_shells": {"Cu 3d": {"electrons_per_atom": 9.8, "centre_eV": -2.93, "lower_mark_eV": -4.4, "upper_mark_eV": -2.1}, "Au 5d": {"electrons_per_atom": 9.7, "centre_eV": -5.07, "lower_mark_eV": -6.9, "upper_mark_eV": -2.9}, "Zn 3d": {"electrons_per_atom": 10.0, "centre_eV": -7.81, "lower_mark_eV": -8.3, "upper_mark_eV": -7.0}}, "states_at_the_fermi_level_per_eV_per_atom": 0.24, "mean_states_per_eV_per_atom_in_ranges_from_the_fermi_level": {"−1.5 to 0 eV": 0.31, "−0.3 to 0 eV": 0.27, "0 to 0.3 eV": 0.25, "0 to 1.5 eV": 0.21}, "shares_at_the_fermi_level_percent": {"Cu 3d": 10, "Au 5d": 9, "Zn 3d": 1, "the rest": 80}, "states_at_the_fermi_level_per_eV_per_atom_of_its_element": {"Cu 3d": 0.07, "Au 5d": 0.078, "Zn 3d": 0.006}}, "structure": {"cell": {"a": 2.745, "b": 4.232, "c": 26.458}, "sites": [["Cu", "4i", 0, 0, 0.4544], ["Cu", "4j", 0.5, 0, 0.1841], ["Au", "2a", 0, 0, 0], ["Au", "4j", 0.5, 0, 0.3617], ["Zn", "4i", 0, 0, 0.2666], ["Zn", "4j", 0.5, 0, 0.0917]], "relaxed_in": "r²SCAN", "starting_structure": "a calculated one from the Alexandria database"}, "ground_state": {"method": "r²SCAN", "program": "our DFT code", "energy_above_hull_meV_per_atom": 72, "magnetic_order": "none"}, "notes_on_the_results": {"notes": ["Within 1.5 eV of the Fermi level the density of states, per eV and atom and averaged over about 0.1 eV, is highest (0.39) at the lower end of that range. Within 1.5 eV of the Fermi level it is lowest (0.18) at +0.95 eV.", "The rest of the states lies in shells that aren't named, such as most elements' outer s, or in no orbital, as between the atoms. At the Fermi level it is so large that the named shells are a poor description. Most metals' empty p shells aren't projected on, so their neighbours' counts and shares take in part of that weight."]}, "run_times": {"this_property": ["Our DFT code, r²SCAN single point with density of states (11 atoms, 13×13×13 k-mesh, 24×24×24 k-mesh for the density of states): 6.3 min on 16 vCPUs (Intel Xeon)."]}}